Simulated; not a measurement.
{"formula": "MgZn3W4O16", "space_group": "P2", "property": "electric field gradients and quadrupole couplings", "method": {"name": "r²SCAN", "program": "dft", "known_error": "In our tests on 74 crystals, 83 quadrupole couplings of various elements lay typically 10% from the measured ones, and within 25% four times in five, though small ones can be far off."}, "notes": ["The gradients are for atoms at rest. Vzz is the tensor's principal value of largest size. A coupling is the size of eQVzz/h, for the isotope's tabulated quadrupole moment Q (Stone, IAEA, INDC(NDS)-0833, 2021). A site's number counts its element's sites in the structure's order.", "Spin–orbit coupling is left out, which can move the gradients at and beside W. In our tests it moved some heavy elements' by next to nothing, and Bi's in Bi₂Se₃ by over half.", "We haven't compared a gradient at W1, W2 and W3 with measurement, so the known error doesn't cover it.", "The remaining notes are on the crystal's structure and ground state.", "In a wide-gap oxide of Ti, V, Nb, Ta, Mo or W, the gap in r²SCAN is typically 0 to 15% below the measured edge of absorption, by our tests."], "caution": "Some of these results are doubtful; see the notes after them.", "structure": {"cell": {"a": 6.757, "b": 5.714, "c": 6.815, "beta": 92.84}, "sites": [["Mg", "1a", 0, 0.0008, 0], ["Zn", "1d", 0.5, 0.0108, 0.5], ["Zn", "2e", 0.2513, 0.6512, 0.7499], ["W", "1b", 0, 0.1482, 0.5], ["W", "1c", 0.5, 0.1477, 0], ["W", "2e", 0.2488, 0.5138, 0.2502], ["O", "2e", 0.0456, 0.7092, 0.1969], ["O", "2e", 0.0491, 0.2247, 0.2353], ["O", "2e", 0.2012, 0.4382, 0.5156], ["O", "2e", 0.2047, 0.9552, 0.5519], ["O", "2e", 0.2957, 0.9554, 0.9484], ["O", "2e", 0.2981, 0.4375, 0.985], ["O", "2e", 0.4517, 0.2255, 0.2651], ["O", "2e", 0.4536, 0.7066, 0.3018]], "relaxed_in": "r²SCAN", "starting_structure": "a guess, made by putting other elements into another crystal's structure, and relaxing or resizing it with learned potentials"}, "values": {"sites": {"Mg": {"Vzz_1e21_V_per_m2": 0.47, "asymmetry": 0.53, "isotope": "25Mg", "quadrupole_coupling_size_MHz": 2.28, "highest_NQR_line_MHz": 0.651}, "Zn1": {"Vzz_1e21_V_per_m2": 1.86, "asymmetry": 0.2, "Vzz_axis": "along b", "isotope": "67Zn", "quadrupole_coupling_size_MHz": 5.5, "highest_NQR_line_MHz": 1.64}, "Zn2": {"Vzz_1e21_V_per_m2": 1.75, "asymmetry": 0.55, "Vzz_axis": "along b", "isotope": "67Zn", "quadrupole_coupling_size_MHz": 5.17, "highest_NQR_line_MHz": 1.47}, "W1": {"Vzz_1e21_V_per_m2": 21.2, "asymmetry": 0.6}, "W2": {"Vzz_1e21_V_per_m2": 19.7, "asymmetry": 0.52}, "W3": {"Vzz_1e21_V_per_m2": 19.7, "asymmetry": 0.58}, "O1": {"Vzz_1e21_V_per_m2": 1.66, "asymmetry": 0.9, "isotope": "17O", "quadrupole_coupling_size_MHz": 1.03, "highest_NQR_line_MHz": 0.276}, "O2": {"Vzz_1e21_V_per_m2": -3.59, "asymmetry": 0.46, "isotope": "17O", "quadrupole_coupling_size_MHz": 2.22, "highest_NQR_line_MHz": 0.641}, "O3": {"Vzz_1e21_V_per_m2": -4.52, "asymmetry": 0.68, "isotope": "17O", "quadrupole_coupling_size_MHz": 2.8, "highest_NQR_line_MHz": 0.782}, "O4": {"Vzz_1e21_V_per_m2": -2.04, "asymmetry": 0.3, "isotope": "17O", "quadrupole_coupling_size_MHz": 1.26, "highest_NQR_line_MHz": 0.373}, "O5": {"Vzz_1e21_V_per_m2": 1.7, "asymmetry": 0.74, "isotope": "17O", "quadrupole_coupling_size_MHz": 1.05, "highest_NQR_line_MHz": 0.29}, "O6": {"Vzz_1e21_V_per_m2": -4.62, "asymmetry": 0.7, "isotope": "17O", "quadrupole_coupling_size_MHz": 2.86, "highest_NQR_line_MHz": 0.795}, "O7": {"Vzz_1e21_V_per_m2": -4.69, "asymmetry": 0.66, "isotope": "17O", "quadrupole_coupling_size_MHz": 2.9, "highest_NQR_line_MHz": 0.812}, "O8": {"Vzz_1e21_V_per_m2": -2.0, "asymmetry": 0.36, "isotope": "17O", "quadrupole_coupling_size_MHz": 1.24, "highest_NQR_line_MHz": 0.363}}}, "ground_state": {"method": "r²SCAN", "program": "dft", "energy_above_hull_meV_per_atom": 0, "magnetic_order": "none"}, "notes_on_the_results": {"notes": ["Where the asymmetry is near 1, Vzz's sign and axis say little."]}, "run_times": {"this_property": ["r²SCAN single point with electric field gradients (24 atoms, 144 k-points): 17 s on 16 vCPUs (AMD EPYC)."]}}